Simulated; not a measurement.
{"property": "core-level binding energies and their shifts (XPS)", "surface": "bare NiSi(010), in the setting Pnma, whose b is the shortest axis", "species": "N (nitrogen atom), adsorbed whole. It is bonded to 2 Ni and 2 Si of the surface.", "structure_from": "r²SCAN+rVV10 in our DFT code relaxed it, after a search with a learned potential. It's the lowest structure found in which the adsorbate stays whole, and its reactions, which may lead lower, weren't searched for. In that functional it lies at -5.95 eV from the clean slab and the free adsorbate.", "series": ["Core levels after adsorption of single atoms on bare NiSi(010), in the setting Pnma, whose b is the shortest axis, changing the element", "Core levels after adsorption of NHx on bare NiSi(010), in the setting Pnma, whose b is the shortest axis, changing the number of H", "Core levels after adsorption of N on bare silicides and aluminides, changing the compound"], "slab": "The slab was cut from the bulk crystal, with 5 atomic layers. The lowest 2 are held at the bulk's places. Here its cell has 40 Ni, 40 Si and N in all, on 1.13 nm², which makes 0.89 of the added species per nm². This five-layer slab takes a (1×2) distortion of up to 0.5 Å, which is calculated and not a measured one, and an adsorbate can change it. The clean face is metastable, as a rearranged form of a slab of 80 atoms lies about 0.1 eV lower in r²SCAN+rVV10.", "definition": "A binding energy is the energy that takes one electron out of that atom's core shell, with the other electrons relaxed and the nuclei held, as in the main line of an X-ray photoelectron spectrum (XPS). It counts from the Fermi level. For a shift from a gas, the clean face's work function is added. A shift is this line less the other, so that a positive one is a higher binding energy. Its initial-state part is the change in the depth of the shell's Kohn–Sham level without a hole, and its final-state part is the rest, which is negative where the hole is better screened. Satellites, multiplets and vibrations are left out.", "method": "Plane-wave PAW DFT in VASP 6.6.1, in r²SCAN, RPBE and PBEsol, all on that one structure, with a cutoff of 450 eV, real-space projectors, Gaussian smearing of 0.15 eV, a shifted 3×3 mesh, and the Coulomb kernel cut off across the vacuum. The PAW files are Ni, Si_GW and N_GW. Each energy is the difference of two self-consistent total energies, with and without the hole (ΔSCF). The hole is spherical and has no spin, and the rest of the core is frozen. The runs have no spin. The electron goes to the Fermi level. Our own classical correction, for a charge and its mirror image with the calculated dipole, takes out the repulsion of the hole's periodic images. Charges are Bader's, from critic2, and count the hole's own. They're only a rough guide to a shift, since a hole makes its atom's basin swell, and the border between two atoms of one element moves easily. So a species' gain of Bader electrons overstates what the hole draws from the slab, most of all where its atom is bonded to the surface. A bond here is a distance within about 0.4 Å of the sum of two covalent radii.", "scale": "The calculation gives only differences, so each functional is made to match one measured line of each element, which no shift depends on: N 1s at 405.52 eV in NH3 gas (as given by Jana and Herbert, 2023); Ni 2p3/2 at 852.8 eV from the Fermi level in NiAl (as given by Hsu et al., 1988); Si 2p3/2 at 107.1 eV in SiH4 gas (our estimate from the 107.3 eV that Ozaki et al., 2016 give for Si 2p, which we take for the doublet's centre).", "known_errors": "Our lab check was on faces of metals, clean and with atoms or small molecules. r²SCAN missed 19 measured shifts of the substrate's own top atoms by 0.07 eV on average, or 20% of their mean size (RPBE by 0.06 eV and PBEsol by 0.06 eV), and by 0.1 at most, and had the right sign in 15 of the 15 of 0.2 eV or more. It missed 34 binding energies by 0.20 eV on average, or 0.05% (RPBE by 0.26 eV and PBEsol by 0.27 eV), and by 0.7 at most. In a change of those from one species or surface to another it missed by 0.29 eV, or 23% of the changes' mean size. That met our own marks. It had no case like this one, with such a species on this sort of substrate, so these values' errors may be larger. The scale of Ni is set in a metallic crystal, and carries over to other materials less well. On such scales r²SCAN's binding energies of gases were off from measurements by -0.1 to +0.1 eV for Sn, -1.2 to -0.3 eV for Ti, -1.1 to -0.3 eV for Cr, +0.3 to +0.4 eV for Fe and +0.2 to +0.9 eV for Co (at most 0.3%), and no other element was tested. A distance between such a line and another element's has that error too, and shifts between like compounds should be surer. On the molecules by which we chose the PAW files, r²SCAN's shifts differed on average from those of all-electron PySCF, whose whole core relaxes, by 0.04 eV for N (1%; 8 molecules; 0.02 eV in the final-state part alone), 0.08 eV for Ni (8%; 3 molecules; 0.23 eV in the final-state part alone) and 0.18 eV for Si (7%; 6 molecules; 0.11 eV in the final-state part alone). In tests on Al, Cu or Ru, a line moved by 0.02 eV on average and 0.07 at most with the holes twice as far apart, at the same coverage (6 holes, in PBEsol); by 0.01 eV on average and 0.02 at most with a finer k-mesh (6 holes, in PBEsol); by 0.04 eV on average and 0.14 at most with a cutoff of 600 eV and exact projectors (6 holes, in r²SCAN). At the top of a tall species the holes' distance moved one by 0.11 eV. No thicker slab of a metal was tested. No shift of a surface species from a free molecule was checked against measurements, and such a one also has the error of the face's vacuum level. The lines are for this coverage, and include the field of the species in the other cells. In three PBEsol tests outside metals, a quarter of the coverage moved a line by 0.14 to 0.37 eV, or 14 to 27% of the species' change to the vacuum level. A line also depends on its structure: bonds 0.02 Å shorter moved one molecule's Hf 4f by 0.22 eV.", "substrate": {"about": "Its own lines are of a hole in a supercell of 96 atoms of the bulk crystal, at the slab's calculated lattice. The scales' crystals have lattices of their own, so even a pure metal's line can differ a little from the one that sets its scale.", "binding_energy_eV": {"Ni 2p3/2": {"r²SCAN": 853.74, "RPBE": 853.68, "PBEsol": 853.66}, "Si 2p3/2": {"r²SCAN": 99.57, "RPBE": 99.68, "PBEsol": 99.77}}, "clean_face's_work_function_eV": {"r²SCAN": 4.72, "RPBE": 4.54, "PBEsol": 4.73}, "work_function_with_the_species_in_r²SCAN_eV": 4.88}, "lines": [{"line": "N 1s", "atom": "N1", "which_is": "N, bonded to 2 Si and 2 Ni of the surface", "atoms_like_it_with_itself": 1, "bond_lengths_ang": {"surface Si": [1.73, 1.75], "surface Ni": [1.98, 2.26]}, "height_over_the_clean_face's_outermost_heavy_atom_ang": 0.5, "binding_energy_eV": {"r²SCAN": 396.6, "RPBE": 396.67, "PBEsol": 396.88}, "shifts": [{"from": "free NH3's N bonded to 3 H", "eV": {"r²SCAN": -4.2, "RPBE": -4.32, "PBEsol": -3.9}, "initial-state_part_in_r²SCAN_eV": 1.25, "final-state_part_in_r²SCAN_eV": -5.45}], "in_r²SCAN": {"bader_charge_without_and_with_the_hole_e": [-1.92, -1.6], "species'_gain_of_bader_electrons_with_the_hole": 0.68, "correction_for_the_hole's_images_already_included_eV": 0.0}}, {"line": "Ni 2p3/2", "atom": "Ni2", "which_is": "surface Ni bonded to 6 Si, and to N of the species", "atoms_like_it_with_itself": 1, "bond_lengths_ang": {"Si": [2.24, 2.29, 2.33, 2.33, 2.34, 2.58], "species N": [2.26]}, "height_over_the_clean_face's_outermost_heavy_atom_ang": -1.7, "binding_energy_eV": {"r²SCAN": 853.31, "RPBE": 853.28, "PBEsol": 853.27}, "shifts": [{"from": "the substrate's own line", "eV": {"r²SCAN": -0.43, "RPBE": -0.4, "PBEsol": -0.39}, "initial-state_part_in_r²SCAN_eV": -0.41, "final-state_part_in_r²SCAN_eV": -0.02}], "in_r²SCAN": {"bader_charge_without_and_with_the_hole_e": [-0.48, -0.07], "correction_for_the_hole's_images_already_included_eV": 0.0}}, {"line": "Si 2p3/2", "atom": "Si3", "which_is": "surface Si bonded to 4 Ni and Si, and to N of the species", "atoms_like_it_with_itself": 1, "bond_lengths_ang": {"Ni": [2.26, 2.28, 2.34, 2.43], "Si": [2.62], "species N": [1.75]}, "height_over_the_clean_face's_outermost_heavy_atom_ang": 0.1, "binding_energy_eV": {"r²SCAN": 99.64, "RPBE": 99.7, "PBEsol": 99.81}, "shifts": [{"from": "the substrate's own line", "eV": {"r²SCAN": 0.08, "RPBE": 0.03, "PBEsol": 0.05}, "initial-state_part_in_r²SCAN_eV": -0.05, "final-state_part_in_r²SCAN_eV": 0.13}], "in_r²SCAN": {"bader_charge_without_and_with_the_hole_e": [1.13, 0.44], "correction_for_the_hole's_images_already_included_eV": 0.0}}, {"line": "Ni 2p3/2", "atom": "Ni4", "which_is": "surface Ni bonded to 4 Si, and to N of the species", "atoms_like_it_with_itself": 1, "bond_lengths_ang": {"Si": [2.23, 2.25, 2.28, 2.43], "species N": [1.98]}, "height_over_the_clean_face's_outermost_heavy_atom_ang": 0.0, "binding_energy_eV": {"r²SCAN": 852.72, "RPBE": 852.71, "PBEsol": 852.71}, "shifts": [{"from": "the substrate's own line", "eV": {"r²SCAN": -1.02, "RPBE": -0.97, "PBEsol": -0.95}, "initial-state_part_in_r²SCAN_eV": -0.88, "final-state_part_in_r²SCAN_eV": -0.14}], "in_r²SCAN": {"bader_charge_without_and_with_the_hole_e": [-0.27, 0.08], "correction_for_the_hole's_images_already_included_eV": 0.0}}, {"line": "Si 2p3/2", "atom": "Si5", "which_is": "surface Si bonded to 4 Ni, and to N of the species", "atoms_like_it_with_itself": 1, "bond_lengths_ang": {"Ni": [2.28, 2.29, 2.43, 2.58], "species N": [1.73]}, "height_over_the_clean_face's_outermost_heavy_atom_ang": 0.1, "binding_energy_eV": {"r²SCAN": 99.66, "RPBE": 99.72, "PBEsol": 99.84}, "shifts": [{"from": "the substrate's own line", "eV": {"r²SCAN": 0.1, "RPBE": 0.04, "PBEsol": 0.07}, "initial-state_part_in_r²SCAN_eV": 0.1, "final-state_part_in_r²SCAN_eV": 0.0}], "in_r²SCAN": {"bader_charge_without_and_with_the_hole_e": [1.16, 0.53], "correction_for_the_hole's_images_already_included_eV": 0.0}}], "agreement_of_the_functionals": {"shifts_whose_sign_they_agree_on": 3, "shifts_whose_sign_they_disagree_on": 0, "other_shifts_within_0.1_eV_of_zero_in_one_or_more": 2, "their_mean_span": "0.12 eV, or 11% of the shifts' mean size"}, "clean_face's_top_atoms'_binding_energies_in_r²SCAN_eV": ["Si bonded to 4 Ni and Si, 0.0 Å deep: 98.99", "Ni bonded to 4 Si, 0.0 Å deep: 852.90", "Si bonded to 5 Ni, 0.0 Å deep: 99.49", "Ni bonded to 5 Si, 0.1 Å deep: 852.82", "Ni bonded to 6 Si, 1.4 Å deep: 853.49", "Si bonded to 6 Ni and Si, 1.7 Å deep: 99.35", "Ni bonded to 6 Si, 2.0 Å deep: 853.55"], "structure": {"about": "In Å, with z along the outward normal. The atoms with lines are numbered, and the rest of the species and the slab's nearest atoms follow.", "cell_ang": [[10.179, 0.0, 0.0], [0.0, 11.095, 0.0], [0.0, 0.0, 18.0]], "atoms": ["N1 0.00 0.00 0.00", "Ni2 -0.07 0.15 -2.26", "Si3 -0.95 1.39 -0.48", "Ni4 -0.22 -1.88 -0.58", "Si5 1.65 -0.33 -0.40", "Si 0.77 -3.20 -2.09", "Si -1.04 1.41 -3.84", "Si -1.04 -3.97 -0.53", "Ni -0.19 3.52 -0.66", "Si -1.77 -1.39 -2.17", "Ni 2.33 -2.50 -0.62", "Ni -2.72 2.83 -0.60", "Ni 2.49 0.79 -2.22", "Si 1.51 -0.48 -3.84", "Si 0.82 2.29 -2.19", "Ni -2.61 0.78 -2.15", "Ni -0.17 -1.98 -3.83", "Ni -2.78 -2.57 -0.59", "Si 3.36 -1.36 -2.20", "Si 4.11 1.35 -0.48", "Si -3.56 -0.44 -0.50", "Ni -0.07 0.13 -5.49", "Ni 2.38 2.82 -0.63", "Si -1.77 4.19 -2.12", "Ni -5.31 -1.87 -0.58"]}, "run_times": ["the ground state of a slab in VASP, in PBEsol and then RPBE and then r²SCAN (81 atoms): 1,645 s on 16 vCPUs (AMD EPYC).", "a core hole of a slab in VASP, in PBEsol and then RPBE and then r²SCAN, 5 runs (81 atoms): 880 to 1,581 s each on 16 vCPUs (AMD EPYC, Intel Xeon)."]}